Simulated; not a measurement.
{"formula": "BaGe2", "space_group": "I4_1/amd", "property": "relaxed structure and ground state", "method": {"name": "HSEsol", "program": "dft", "in_general": "The crystal is relaxed with density functional theory in a plane-wave PAW code, using HSEsol, a hybrid of PBEsol with a quarter of exact exchange at short range, with spin. DFT starts from a learned potential's guess (PET-MAD or PET-OMat) where that lies near the starting structure, and from the starting structure too where the guess goes far. A few collinear magnetic orders are tried wherever a moment survives, and the relaxation keeps the starting symmetry unless such an order lowers it. All this is at 0 K, for perfectly ordered crystals, without zero-point energy, spin–orbit coupling, a Hubbard U or long-range dispersion forces. Here r²SCAN relaxes each crystal first and searches its magnetic orders. HSEsol then relaxes it again on a coarser k-mesh, and its energy is corrected to the usual mesh by the change that r²SCAN shows between the two. In HSE06, where we tested it, that leaves an error of about 2 meV per atom in an insulator, and up to 20 in a metal. Where both functionals give a crystal no moments and a gap of over 0.15 eV, and r²SCAN shows that the coarser mesh displaces its structure, that is corrected in the same way.", "caveats": ["HSEsol keeps HSE06's screening length, which HSE06's authors chose partly by its agreement with 13 solids' measured band gaps."]}, "notes": ["HSEsol began from r²SCAN's result, and ran on a coarser k-mesh. Its energy is corrected to the usual mesh by the change that r²SCAN shows between the two, which in a metal leaves it uncertain by 5 to 20 meV per atom."], "values": {"volume_Å3_per_atom": 27.18, "density_g_per_cm3": 5.75, "formation_energy_eV_per_atom": -0.546, "band_gap_eV": 0.0, "magnetic_order": "none"}, "structure": {"origin_choice": 2, "cell": {"a": 4.746, "c": 14.485}, "sites": [["Ba", "4a", 0, 0.75, 0.125], ["Ge", "8e", 0, 0.25, 0.2913]], "relaxed_in": "HSEsol", "starting_structure": "a measured one from the Crystallography Open Database", "before_relaxation": {"space_group": "I4_1/amd", "origin_choice": 2, "cell": {"a": 4.769, "c": 14.737}, "sites": [["Ba", "4a", 0, 0.75, 0.125], ["Ge", "8e", 0, 0.25, 0.2918]]}}, "measured": ["Measured at an unlisted temperature: a = 4.769 Å and c = 14.737 Å (Zeitschrift für Naturforschung B 35, 397, 1980; COD 7221343). That crystal was made under high pressure. The relaxed volume is 2.7% smaller. In the measured cell, the relaxed fractional coordinates put every atom within 0.01 Å of its measured place."], "notes_on_the_results": {"notes": ["Relaxed BaGe₂: space group I4_1/amd, 6 atoms in the primitive cell, 27.18 Å³ per atom, 5.75 g/cm³", "Neighbours: Ba has 12 Ge (4 at 3.38 and 8 at 3.57 Å). Ge has 3 Ge (1 at 2.42 and 2 at 2.66 Å) and 6 Ba (2 at 3.38 and 4 at 3.57 Å).", "Formation energy: −0.546 eV per atom, from bcc Ba (space group Im-3m) and Ge (space group Fd-3m).", "Magnetism: no moments.", "r²SCAN had relaxed the crystal to 28.19 Å³ per atom.", "Band gap (HSEsol): none, so it is a metal."]}, "run_times": {"this_calculation": ["r²SCAN single point, 6 runs (6 atoms): from 4 s (64 k-points) to 10 s (512 k-points) on 4 vCPUs (AMD EPYC), summing to 42 s.", "r²SCAN relaxation (6 atoms, 243 k-points, 4 steps): 10 s on 4 vCPUs (AMD EPYC).", "HSEsol relaxation (6 atoms, 64 k-points, 4 steps): 7.5 min on 16 vCPUs (AMD EPYC).", "Together these used 2.1 vCPU-hours."]}}